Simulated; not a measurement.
{"formula": "Mg(NO3)2·6H2O", "space_group": "P2_1/c", "property": "band gap", "method": {"name": "HSE06, without phonons or spin–orbit coupling, but for the values that name the coupling", "program": "dft", "known_error": "In our tests on crystals of molecules or rare-gas atoms, HSE06's gap was 2 to 4.6 eV narrower than our G₀W₀'s and 3.8 narrower than one measured band gap, though 0.3 above one edge of absorption."}, "notes": ["The nitrate ion also absorbs light near 4.1 eV, by an excitation within the ion, which a band gap leaves out (in water at 303 nm: Holliman et al., 2017, Sci. Rep. 7, 11105).", "HSE06's band edges were sought on its k-mesh, at points where the ground state's bands lie at or near their edges, and where its own levels pointed to a narrower gap. So a place that symmetry doesn't fix is usually taken from those bands, and is only rough.", "Coordinates of k are in the reciprocal axes of the conventional cell."], "structure": {"cell": {"a": 6.206, "b": 12.315, "c": 6.333, "beta": 95.05}, "sites": [["N", "4e", 0.469, 0.2035, 0.5456], ["H", "4e", 0.0695, 0.214, 0.0021], ["H", "4e", 0.1822, 0.6924, 0.5295], ["H", "4e", 0.192, 0.0592, 0.6539], ["H", "4e", 0.1996, 0.5673, 0.1424], ["H", "4e", 0.3742, 0.5121, 0.7657], ["H", "4e", 0.3997, 0.0853, 0.1079], ["Mg", "2a", 0, 0, 0], ["O", "4e", 0.0407, 0.6631, 0.556], ["O", "4e", 0.1425, 0.5073, 0.2186], ["O", "4e", 0.2778, 0.1922, 0.5896], ["O", "4e", 0.2994, 0.0315, 0.1548], ["O", "4e", 0.4111, 0.6229, 0.9654], ["O", "4e", 0.4593, 0.7031, 0.4871]], "relaxed_in": "r²SCAN+rVV10", "starting_structure": "a calculated one from the Materials Project"}, "values": {"band_gap_eV": 5.69, "gap_type": "indirect", "valence_top_at": "zone-boundary point k = (0.5, 0, 0)", "conduction_bottom_at": "near k = (0.1, 0, −0.35)", "least_direct_gap_eV": 5.74, "least_direct_gap_at": "zone-boundary point k = (0.5, 0, 0)", "band_gap_with_spin_orbit_eV": 5.69}, "ground_state": {"method": "r²SCAN+rVV10", "program": "dft", "energy_above_hull_meV_per_atom": 0, "band_gap_eV": 4.17, "magnetic_order": "none"}, "notes_on_the_results": {"notes": ["Spin–orbit coupling doesn't change the gap in r²SCAN on this structure, and so is taken not to change HSE06's."]}, "run_times": {"this_property": ["HSE06 single point with band energies (54 atoms, 12 k-points, bands at 7 k-points): 43 s on 16 vCPUs (Intel Xeon).", "r²SCAN single point, 2 runs (54 atoms): 25 s (18 k-points) and 65 s (84 k-points) on 4 vCPUs (Intel Xeon).", "r²SCAN single point with band energies, 2 runs (54 atoms, 18 k-points): 3 s (bands at 28 k-points) and 3 s (bands at 64 k-points) on one H100 GPU.", "r²SCAN+SOC single point with band energies (54 atoms, 18 k-points, with a search for the band edges over many further k-points): 27 s on 16 vCPUs (AMD EPYC).", "Together these used 25 vCPU-minutes and 6 s of an H100.", "Of these, the runs added for a study of the band edges with spin–orbit coupling (methods run: r²SCAN, r²SCAN+SOC) used 13 vCPU-minutes and 6 s of an H100.", "A calculation may also rest on runs that weren't added for it."]}}